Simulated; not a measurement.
{"formula": "Cs2Sc2TiSe6", "space_group": "C2/m", "property": "band gap", "method": {"name": "HSE06, without phonons or spin–orbit coupling, but for the values that name the coupling", "program": "dft", "known_error": "In our tests on 150 semiconductors to which it gave 1 to 4 eV, HSE06 missed the measured gap by 0.3 eV on average, and was up to about 1 eV too narrow in ionic ones."}, "notes": ["The change that spin–orbit coupling makes to the gap is from HSE06 made self-consistent with it.", "In our tests on 16 gaps under 4 eV, HSE06 with the coupling was 0.2 eV narrower than measured on average, and it can be 1 eV narrower in an ionic crystal.", "Coordinates of k are in the reciprocal axes of the conventional cell."], "structure": {"cell": {"a": 6.664, "b": 11.524, "c": 8.741, "beta": 105.43}, "sites": [["Cs", "4g", 0, 0.1691, 0], ["Sc", "4h", 0, 0.3324, 0.5], ["Ti", "2c", 0, 0, 0.5], ["Se", "4i", 0.2613, 0, 0.3255], ["Se", "8j", 0.2228, 0.1585, 0.676]], "relaxed_in": "r²SCAN+rVV10", "starting_structure": "a calculated one from the Alexandria database"}, "values": {"band_gap_eV": 1.43, "gap_type": "indirect", "valence_top_at": "Γ", "conduction_bottom_at": "zone-boundary point k = (0, 1, 0)", "least_direct_gap_eV": 1.72, "least_direct_gap_at": "Γ", "band_gap_with_spin_orbit_eV": 1.27, "least_direct_gap_with_spin_orbit_eV": 1.56}, "ground_state": {"method": "r²SCAN+rVV10", "program": "dft", "energy_above_hull_meV_per_atom": 24, "band_gap_eV": 0.85, "magnetic_order": "none"}, "run_times": {"this_property": ["HSE06 single point with band energies, 2 runs (11 atoms): 9 s (12 k-points, bands at 4 k-points) and 28 s (45 k-points, bands at 5 k-points) on 16 vCPUs (Intel Xeon).", "r²SCAN+SOC single point with band energies (11 atoms, 45 k-points, with a search for the band edges over many further k-points): 19 s on 16 vCPUs (Intel Xeon).", "HSE06+SOC single point (11 atoms, 12 k-points): 86 s on 16 vCPUs (Intel Xeon).", "r²SCAN single point, 2 runs (11 atoms): 12 s (30 k-points) and 33 s (135 k-points) on 4 vCPUs (Intel Xeon).", "r²SCAN single point with band energies (11 atoms, 81 k-points, bands at 136 k-points): 16 s on 16 vCPUs (Intel Xeon).", "r²SCAN single point with band energies (11 atoms, 81 k-points, bands at 10 k-points): 26 s on 4 vCPUs (Intel Xeon).", "Together these used 47 vCPU-minutes."]}}